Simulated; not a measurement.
{"formula": "MnNi12Sn3", "space_group": "P4/mmm", "property": "magnetic ground state among collinear orders", "method": {"name": "r²SCAN", "program": "dft", "known_error": "On metals of V to Ni other than oxides and halides in our tests, it told rightly whether a magnet has a net moment or is an antiferromagnet in 82 of 96, made strong magnets' net moments 14% too large on average, and gave moments to 13 of 22 that have no magnetic order. Its competing phases and elements may have used any of our builds. Put on one zero, their energies agreed within 0.13 meV per atom in nine of ten, but about one magnetic run in fifty ended in another state."}, "notes": ["The moments are spins alone, and a site's is that within a sphere whose radius is about 0.4 of its atom's shortest bond.", "A label such as Ni1 counts that element's sites, in the structure's order.", "The values with spin–orbit coupling rest on a further run, with no atom moved and the spins started along c. All the others leave it out.", "Moments that are too large can reverse the polarisation's sign, as they do in iron.", "In our tests r²SCAN made most magnetic metals' net moments too large, a few by over half. A weak moment can be several times too large, and even a large one may not be real."], "caution": "Some of these results are doubtful; see the notes after them.", "structure": {"cell": {"a": 3.665, "c": 14.566}, "sites": [["Mn", "1a", 0, 0, 0], ["Ni", "1c", 0.5, 0.5, 0], ["Ni", "1d", 0.5, 0.5, 0.5], ["Ni", "2h", 0.5, 0.5, 0.2466], ["Ni", "4i", 0, 0.5, 0.1165], ["Ni", "4i", 0, 0.5, 0.3722], ["Sn", "1b", 0, 0, 0.5], ["Sn", "2g", 0, 0, 0.2439]], "relaxed_in": "r²SCAN", "starting_structure": "a calculated one from the Alexandria database"}, "values": {"magnetic_order": "ferromagnetic", "kind_of_order_is_decided_in_this_method": false, "net_moment_μB_per_formula_unit": 6.85, "magnetisation_T": 0.41, "site_moments_μB": {"Mn": 3.6, "Ni1": 0.72, "Ni2": 0.08, "Ni3": 0.2, "Ni4": 0.54, "Ni5": 0.1}, "spin_polarisation_at_fermi_level_percent": -50, "with_spin_orbit": {"sizes_of_spin_moments_μB": {"Mn": 3.6, "Ni": {"from": 0.07, "to": 0.71}}, "net_spin_moment_μB_per_formula_unit": 6.76}, "without_it_on_the_same_k_points": {"sizes_of_spin_moments_μB": {"Mn": 3.6, "Ni": {"from": 0.07, "to": 0.72}}, "net_spin_moment_μB_per_formula_unit": 6.8}, "list_of_orders": [{"order": "parallel spins", "energy_meV_per_magnetic_atom": 0}, {"order": "spins opposed in none of the Mn–Mn pairs at 3.67 Å and all at 14.57 Å", "energy_meV_per_magnetic_atom": 1.2}, {"order": "spins opposed in 1/4 of the Mn–Mn pairs at 3.67 Å and none at 14.57 Å", "energy_meV_per_magnetic_atom": 38}, {"order": "spins opposed in half of the Mn–Mn pairs at 3.67 Å and none at 14.57 Å", "energy_meV_per_magnetic_atom": 51}, {"order": "spins opposed in all of the Mn–Mn pairs at 3.67 Å and none at 14.57 Å", "energy_meV_per_magnetic_atom": 58}]}, "ground_state": {"method": "r²SCAN", "program": "dft", "energy_above_hull_meV_per_atom": 19}, "notes_on_the_results": {"notes": ["By their coarse meshes of k-points, the list's energies can be several meV off.", "The polarisation is averaged over about 0.1 eV, and is negative since it favours the minority spin.", "The magnetic order is undecided, since the lowest states are too close to rank with confidence. One of them has opposed spins and no net moment, and the values are for another.", "This is the lowest state found from eight collinear starts. The list's distances and energies, per magnetic atom, are from rougher runs with fewer k-points, on the structure relaxed from parallel spins. With the full k-points, and relaxed only where that promised a gain, the best other state lies 1.1 meV per magnetic atom higher. The list leaves out further states, from +51 up. The atoms that count as magnetic here are all of the Mn and 5/12 of the Ni."]}}